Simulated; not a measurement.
{"formula": "Nb2CAs", "space_group": "P6_3/mmc", "property": "the elastic constants, and the bulk, shear and Young's moduli", "method": {"name": "small strains, starting from the crystal as relaxed in r²SCAN+rVV10", "program": "our DFT code", "run_in": "r²SCAN+rVV10", "as_run": ["Our DFT code strained the relaxed crystal, in r²SCAN+rVV10."], "in_general": "The cell is strained slightly along each independent direction, its atoms are relaxed, and the elastic constants are read from the stresses, in the ground state's own method and magnetic order. The moduli are Hill's means for a dense polycrystal at 0 K. They say how a perfect crystal gives at first, and nothing of when it yields or breaks. Our DFT code, VASP or ABINIT gives the forces and stresses, and our own scripts fit the constants to them. Outside our DFT code they also relax the atoms, and they correct VASP's stress for its cutoff."}, "notes": ["Our DFT code strained the relaxed crystal, in r²SCAN+rVV10."], "values": {"bulk_modulus_in_GPa": 221, "shear_modulus_in_GPa": 132, "Young's_modulus_in_GPa": 331}, "structure": {"cell": {"a": 3.334, "c": 11.866}, "sites": [["Nb", "4f", "1/3", "2/3", 0.5945], ["C", "2a", 0, 0, 0], ["As", "2c", "1/3", "2/3", 0.25]], "relaxed_in": "r²SCAN+rVV10", "starting_structure": "a calculated one from the Materials Project"}, "notes_on_the_results": {"notes": ["Elastic constants in GPa (atoms relaxed under strains of about 2%, x along a and y in the plane of a and b): C₁₁ = 356, C₁₂ = 122, C₁₃ = 165, C₃₃ = 379, C₄₄ = 176.", "A polycrystal, by Hill's mean: bulk modulus 221 GPa, shear modulus 132 GPa, Young's modulus 331 GPa, Poisson's ratio 0.25."]}, "run_times": {"this_calculation": ["Our DFT code, r²SCAN+rVV10 relaxation in a fixed cell for the elastic constants, 4 runs (8 atoms, 2,400 k-points): from 17 s (3 steps) to 82 s (5 steps) on 16 vCPUs, summing to 3.4 min."]}}